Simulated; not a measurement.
{"formula": "Hg(PF6)Br", "space_group": "P1", "property": "relaxed structure and formation energy", "method": {"name": "r²SCAN+rVV10", "program": "dft", "known_error": "On layered crystals in our tests, it missed measured formation enthalpies by 0.08 eV per atom and volumes by 1.9% on average; but in 131 F-rich crystals, r²SCAN+rVV10, mostly without a U, made every volume smaller than the measured one, by 6% on average. Its competing phases and elements may have used any of our builds. Put on one zero, their energies agreed within 0.13 meV per atom in nine of ten, but about one magnetic run in fifty ended in another state."}, "notes": ["The values with spin–orbit coupling rest on a further run, with no atom moved. All the others leave it out.", "The hull is built from a list of measured and predicted phases of these elements, in the same method. Most of those were relaxed by a learned potential and then loosely by DFT, which in a few left the potential's cell as it was.", "A label such as F1 counts that element's sites, in the structure's order.", "Our list of phases has no other structure of this formula, so none was compared.", "The gap of a halide in r²SCAN+rVV10 is typically 25 to 35% too narrow, by our tests."], "structure": {"cell": {"a": 4.604, "b": 5.21, "c": 5.836, "alpha": 93.14, "beta": 89.82, "gamma": 99.32}, "sites": [["Hg", "1a", 0, 0, 0], ["P", "1a", 0.9929, 0.4384, 0.6171], ["Br", "1a", 0.4855, 0.9139, 0.1646], ["F", "1a", 0.1324, 0.3696, 0.374], ["F", "1a", 0.1854, 0.7267, 0.631], ["F", "1a", 0.2594, 0.3297, 0.7489], ["F", "1a", 0.7307, 0.541, 0.4962], ["F", "1a", 0.8056, 0.1446, 0.6205], ["F", "1a", 0.8579, 0.4998, 0.872]], "relaxed_in": "r²SCAN+rVV10", "before_relaxation": {"source": "a calculated one from the Alexandria database", "space_group": "P1", "cell": {"a": 4.675, "b": 5.267, "c": 6.386, "alpha": 90.37, "beta": 91.25, "gamma": 101.42}, "sites": [["Hg", "1a", 0, 0, 0], ["P", "1a", 0.9938, 0.4557, 0.6215], ["Br", "1a", 0.4951, 0.9482, 0.1698], ["F", "1a", 0.1359, 0.3614, 0.4135], ["F", "1a", 0.2046, 0.7404, 0.6175], ["F", "1a", 0.2455, 0.3524, 0.7714], ["F", "1a", 0.7446, 0.5528, 0.486], ["F", "1a", 0.7862, 0.1651, 0.6473], ["F", "1a", 0.8519, 0.5417, 0.8446]]}}, "values": {"formation_energy_eV_per_atom": -2.271, "energy_above_hull_meV_per_atom": 0, "cohesive_energy_eV_per_atom": 3.5, "band_gap_eV": 2.32, "gap_is_direct": false, "least_direct_gap_eV": 2.57, "density_g_per_cm3": 5.12, "volume_Å3_per_atom": 15.33, "magnetic_order": "none", "formation_energy_with_spin_orbit_eV_per_atom": -2.266, "band_gap_with_spin_orbit_eV": 2.3, "least_direct_gap_with_spin_orbit_eV": 2.52, "dimensions_of_bonding": 3, "is_polar": true, "nearest_neighbours_Å": {"P–F": 1.58, "Hg–F": 2.47, "Hg–Br": 2.53}, "neighbours": {"Hg": "6 F at 2.47 to 2.92 Å and 2 Br at 2.53 and 2.55 Å", "P": "6 F at 1.58 to 1.65 Å", "Br": "2 Hg at 2.53 and 2.55 Å (130° apart)", "F1, F2 and F5": "1 P at 1.60 to 1.63 Å and 1 Hg at 2.59 to 2.83 Å (P–F–Hg 100 to 138°)", "F3": "1 P at 1.64 Å and 1 Hg at 2.47 Å (P–F–Hg 104°)", "F4": "1 P at 1.58 Å", "F6": "1 P at 1.65 Å and 2 Hg at 2.65 and 2.92 Å"}, "lowest_mixture_of_other_formulas": [{"formula": "PF5", "space_group": "P6_3/mmc", "share_of_atoms": 0.667, "formation_energy_eV_per_atom": -2.827, "structure_is_from": "the Materials Project"}, {"formula": "HgBr2", "space_group": "Cmc2_1", "share_of_atoms": 0.167, "formation_energy_eV_per_atom": -0.542, "structure_is_from": "the Materials Project"}, {"formula": "HgF2", "space_group": "Pnma", "share_of_atoms": 0.167, "formation_energy_eV_per_atom": -1.662, "structure_is_from": "the Materials Project"}], "energy_above_that_mixture_meV_per_atom": -19}, "notes_on_the_results": {"notes": ["DFT reaches this structure both by itself and after a learned potential has taken the relaxation's first steps. No distortion of lower symmetry was looked for, except any that an order of spins or orbitals brings, so the crystal may be unstable against one.", "Through its 2 Br and 6 F, Hg shares a face with 1 P, an edge with 1 P, and corners with 4 Hg and 1 P. Through its 6 F, P shares a face with 1 Hg, an edge with 1 Hg, and a corner with 1 Hg.", "The crystal's strongest bonds, judged by their lengths, formed layers before its relaxation, and now form a three-dimensional network. A bond that joins them, Hg–F, has shortened from 3.22 to 2.83 Å.", "The formation energy is relative to solid Hg, black P (measured enthalpies usually start from red P or else from white P, which lies higher), solid Br₂ and F₂ molecules.", "The HgF₂ in the mixture lies 8 meV per atom below a measured form, which is in space group Fm-3m (COD 1010580).", "No moments survive from a start with parallel spins.", "The band gap is indirect, from the zone-boundary point k = (0.5, 0, 0) to Γ. The least direct gap lies at Γ. Here k is in the reciprocal axes of the conventional cell."]}, "run_times": {"relaxation_and_ground_state": ["The learned potential PET-MAD, first guess at the structure, which DFT may not use (9 atoms): 13 s on 4 vCPUs (AMD EPYC).", "r²SCAN+rVV10 single point, 3 runs (9 atoms): from 6 s (48 k-points) to 18 s (60 k-points, spin-polarised) on 4 vCPUs, summing to 36 s.", "r²SCAN+rVV10 relaxation, 4 runs (9 atoms): from 5 s (48 k-points, 7 steps) to 12 s (60 k-points, 9 steps) on 16 vCPUs, summing to 29 s.", "r²SCAN+rVV10 single point with band energies (9 atoms, 72 k-points, bands at 234 k-points): 5 s on 16 vCPUs (AMD EPYC).", "r²SCAN+rVV10 single point with band energies (9 atoms, 72 k-points, bands at 29 k-points): 9 s on 4 vCPUs (AMD EPYC).", "r²SCAN+rVV10+SOC single point with band energies (9 atoms, 48 k-points, bands at 13 k-points): 5 s on 16 vCPUs (AMD EPYC).", "Together these used 14 vCPU-minutes."]}}